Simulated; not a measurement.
{"formula": "HfNb2Mo8", "space_group": "C2/m", "property": "Bader charges", "method": {"name": "r²SCAN, with Bader's analysis of the density", "program": "our DFT code", "known_error": "In our tests on over 100 crystals, our DFT code's and VASP's mean charges of an element differed by 0.01 e in the median, and by about 0.3 e at most, in perchlorates, where our DFT code's match a calculation with all the electrons."}, "notes": ["Sites are numbered by element in the order of the structure's list, and are given only where an element's atoms differ by 0.05 e or more.", "A Bader charge is not an oxidation state: in a salt it's usually smaller, and in an alloy it also counts how the atoms share the space.", "Our own script averages the atoms' charges, and gives any maximum of the density on a bond between two like atoms of a non-metal or metalloid to those atoms.", "Electrons between the atoms, as in an electride, count as an atom's unless the density has a maximum there.", "The values leave out spin–orbit coupling."], "structure": {"cell": {"a": 16.355, "b": 3.195, "c": 7.163, "beta": 105.24}, "sites": [["Hf", "2a", 0, 0, 0], ["Nb", "4i", 0.2724, 0, 0.3576], ["Mo", "4i", 0.0894, 0, 0.4528], ["Mo", "4i", 0.1801, 0, 0.9116], ["Mo", "4i", 0.3608, 0, 0.8155], ["Mo", "4i", 0.453, 0, 0.2819]], "relaxed_in": "r²SCAN", "starting_structure": "a calculated one from the Alexandria database"}, "values": {"mean_charges_e": {"Hf": 1.14, "Nb": 0.52, "Mo": -0.27}, "charges_of_unlike_sites_e": {"Mo1": -0.19, "Mo2": -0.2, "Mo3": -0.42, "Mo4": -0.28}, "mean_basin_volumes_Å3": {"Hf": 13.7, "Nb": 15.0, "Mo": 17.1}}, "ground_state": {"method": "r²SCAN", "program": "our DFT code", "energy_above_hull_meV_per_atom": 39, "magnetic_order": "none"}, "run_times": {"this_property": ["Our DFT code, r²SCAN single point with Bader charges (11 atoms, 560 k-points): 22 s on 16 vCPUs (AMD EPYC)."]}}